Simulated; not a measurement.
{"formula": "LiSrPuSe3", "space_group": "P2_1/m", "property": "refractive index and optical absorption", "method": {"name": "r²SCAN+rVV10 by independent particles, moved to HSE06's gap, without excitons, local fields, phonons or spin–orbit coupling", "program": "dft", "known_error": "We have no test on magnets, and in our tests on 54 other crystals with direct gaps over 1.2 eV, it missed the refractive index measured below the gap by 3% on average."}, "notes": ["Spin–orbit coupling, which is left out, splits a partly filled f shell, and may change the gap and this spectrum markedly.", "The onsets share the error of HSE06's gap. We have no test on such magnets, and in our tests on four magnetic dioxides of actinides HSE06 missed the measured gap by 0.3 eV on average.", "Coordinates of k are in the reciprocal axes of the conventional cell.", "The remaining notes are on the crystal's structure and ground state.", "A partly filled 5f shell has several states in r²SCAN, and a calculation can end in one that is up to 0.1 eV per atom above the lowest, with another gap and another ranking of the magnetic orders.", "r²SCAN puts the filled 5f levels of plutonium too high and the empty ones too low, so the real gap may be much wider than r²SCAN's.", "r²SCAN+rVV10 can choose the wrong magnetic order, or give one to a crystal that really has none."], "caution": "Some of these results are doubtful; see the notes after them.", "structure": {"cell": {"a": 8.655, "b": 4.213, "c": 8.989, "beta": 102.29}, "sites": [["Li", "2e", 0.0859, 0.25, 0.0854], ["Sr", "2e", 0.1836, 0.25, 0.7338], ["Pu", "2e", 0.6689, 0.25, 0.6666], ["Se", "2e", 0.1064, 0.25, 0.3674], ["Se", "2e", 0.5665, 0.25, 0.3327], ["Se", "2e", 0.7895, 0.25, 0.9925]], "relaxed_in": "r²SCAN+rVV10", "starting_structure": "a calculated one from the Alexandria database"}, "values": {"refractive_index_at_long_wavelengths": 2.37, "electronic_permittivity": 5.61, "refractive_index_at_589_nm": 2.69, "refractive_index_at_589_nm_by_polarisation": {"at 31° from a": 2.45, "along b": 2.75, "at 44° from c": 2.87}, "birefringence_at_long_wavelengths": 0.165, "birefringence_at_589_nm": 0.424, "abbe_number": null, "onset_of_direct_absorption_at_1_per_μm_eV": 2.02, "onset_above_band_gap_eV": 0.38, "onset_of_direct_absorption_at_10_per_μm_eV": 3.26, "direct_absorption_at_589_nm_per_μm": 4.0, "efficiency_of_an_ideal_solar_cell_0.5_μm_thick_by_direct_absorption_percent": 19.5}, "ground_state": {"method": "r²SCAN+rVV10", "program": "dft", "energy_above_hull_meV_per_atom": 49, "magnetic_order": "ferromagnetic", "kind_of_order_is_decided_in_this_method": false}, "notes_on_the_results": {"notes": ["Every transition is moved up by 1.06 eV, which makes the least direct gap 1.66 eV, as in HSE06. The band gap in HSE06 is 1.64 eV, and without phonons nothing is absorbed between the two.", "The transition across r²SCAN+rVV10's least direct gap, at a point near k = (0.02, 0, −0.15), is forbidden or nearly so: its Kane energy 2|p|²/m is under 0.01 eV. The first transition at that point whose mean Kane energy is 1 eV or more lies 0.96 eV higher.", "Direct absorption that is under 1 per μm, but can still matter in a thick piece, begins at the least direct gap of 1.66 eV.", "Some polarisation reaches 1 per μm at 1.89 eV, and at 2.08 eV all of them do, a spread of 0.20 eV. The first polarisation lies along b and the last at 34° from a, 90° apart.", "Up to 9 eV, the mean ε₂, smoothed by 0.1 eV, has peaks of 2.6 at 3.6 eV, 7.0 at 6.1 eV and 7.6 at 8.0 eV.", "Light of 589 nm lies above the direct gap, so the index there is the real part of a complex one, which we haven't tested and which can change fast with the wavelength. The mean index rises by 0.0195 from 656 to 486 nm, for an Abbe number of 86.7, which doesn't count, since the crystal absorbs at or near those wavelengths.", "Sunlight (AM1.5G) offers 24.5 mA/cm² above the band gap of 1.64 eV, of which a film 500 nm thick on a mirror, with no reflection at its front, absorbs 16.0. With only the radiative loss of a perfect absorber with that gap, a film's efficiency would be 19.5%. That is as uncertain as the absorption near the edge.", "The shift exceeds the gap that it corrects, so the strength of the absorption near the edge is uncertain. Where that absorption is strong, the index is uncertain too, even at long wavelengths. In a magnet one shift for all transitions is crude, and those within an ion's own shell, which colour many such crystals, are missing. With Pu, spin–orbit coupling could lower the edge by anything from almost nothing to about 1.2 eV, and no value from this spectrum is corrected for that. If p, d or f levels of Pu form a band edge, spin–orbit coupling mixes them, which can brighten a weak or forbidden transition, though not one that parity forbids, and can shrink the spread between polarisations. r²SCAN+rVV10 misplaces the f levels of Pu, so the transitions from or to them are unreliable.", "The remaining notes are on the crystal's structure and ground state.", "The ground state's moments on plutonium are the spins alone, without the orbital moments that spin–orbit coupling brings. The real moments on plutonium, and their order, may be quite different, or they may vanish.", "The magnetic order is undecided, since the lowest states are too close to rank with confidence."]}, "run_times": {"this_property": ["HSE06 single point with band energies, 2 runs (12 atoms, 30 k-points, bands at 11 k-points, spin-polarised): 16 min each on 16 vCPUs (Intel Xeon).", "PBEsol+U single point, 2 runs (12 atoms, 12 k-points, spin-polarised): 22 to 44 s each on 4 vCPUs (Intel Xeon).", "PBEsol+U search for the lowest filling of the orbitals (12 atoms, 12 k-points, spin-polarised, light settings): 4.6 min on 4 vCPUs (Intel Xeon).", "r²SCAN+rVV10 single point with independent-particle optics, 2 runs (12 atoms, 144 k-points, spin-polarised): 2.5 min (1 k-point for the optics, 53 empty bands) and 18 min (92 empty bands, k·p interpolation between the k-points) on 16 vCPUs (Intel Xeon).", "Together these used 14 vCPU-hours."]}}